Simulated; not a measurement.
{"material": "rutile TiO₂ with 1 Sc for Ti and 1 interstitial Li in 8 formula units, in the lowest arrangement found, stress-free", "wanted": "its permittivity, soft modes and gap, as a capacitor's dielectric", "series": ["rutile TiO₂ with 1 M for Ti and 1 interstitial Li in 8 formula units, in the lowest arrangement found, stress-free: M changes", "rutile TiO₂ with 1 Sc for Ti in 8 formula units, made neutral, in the lowest arrangement found, stress-free: what makes it neutral changes", "rutile TiO₂ with n times 1 Sc for Ti and 1 interstitial Li, in the lowest arrangement found, stress-free: the share changes"], "method": "Plane-wave PAW DFT in VASP 6.6.1 (a patched build, r10), at 0 K and without spin, in a neutral periodic cell, Ti₇ScLiO₁₆. It has a cutoff of 600 eV, mostly the GW potentials, a correction for Pulay stress, and 16 k-points, moved a quarter of a step off Γ. The learned potential PET-MAD relaxed all 3 distinct arrangements of the added and missing atoms. It then searched for distortions from 40 shaken starts, and PBEsol relaxed its lowest 2 minima and went on from the lowest. As the cell repeats, its added Sc and Li atoms form endless rows of sites under 4.7 Å apart. Each functional relaxed the atoms and the lattice itself, and went on downhill wherever a vibration at Γ was unstable, alone or with a strain, whose stiffness was taken from the learned potential. So only distortions with this cell's period were tried. Force constants are by central differences: along all 72 directions in PBEsol, and along the soft and polar ones (12 in r²SCAN+rVV10 and 15 in the LDA) in the others, with PBEsol's between the rest. Optical permittivities and Born charges are by perturbation theory, which VASP doesn't have for meta-GGAs. So each permittivity that is labelled r²SCAN+rVV10 has that functional's structure and forces, but PBEsol's optical part and Born charges on that structure. For fields of 1 MV/cm, the atoms are relaxed at fixed strain under the field's forces on their zero-field Born charges, with the symmetry that the field leaves. Gaps are on a finer mesh through Γ. A hybrid's is for the r²SCAN+rVV10 structure, as PBEsol's gap there plus the hybrid's change from it on a coarse mesh. The dielectric-dependent hybrid is PBE0 with its share of exact exchange set to 1 over PBEsol's mean optical permittivity there.", "definitions": "Permittivities are relative and at fixed strain, for one domain with classical ions at 0 K, and have no part from moving walls, hopping defects or carriers. a, b and c are the conventional axes of the ideal rutile structure, as this cell deforms them. Where it shears them, values along a, b and c are along the three perpendicular directions that lie nearest to them. A mean is a third of the trace. A numerical range is for every force constant being 0.1 eV/Å² stiffer or softer, and a permittivity is given as over a value where a direction that carries a dipole is too flat to resolve. The permittivity between two fields is the change in electric displacement over the change in field, each applied to the relaxed cell. An axis's soft mode is the lowest transverse vibration that gives at least a tenth of the ions' permittivity along it, or else the one that gives most. Where several give about a tenth, a slight change in the forces can change which that is. A negative frequency is an imaginary one. A polar distortion is one that allows a polarisation which the ions on their ideal sites wouldn't, and may be only a dopant's off-centring. Shifts are from the nearest ideal sites, less the anions' mean shift. Their polarisation has no part from the electrons, and includes that of the atoms that move around a dopant or vacancy, which isn't ferroelectricity. Space groups hold within 0.012 Å, and coordinations are Hoppe's effective ones. A cell's framework is the bonds of the cations on Ti's sites, up to 1.3 times each one's mean length. The cell counts as its phase while it keeps most of the ideal framework's bonds, gains few others, and keeps roughly its shape, so it may be tilted, distorted, or rebuilt around a dopant.", "known_errors": ["Against measurements, where the first method is judged by marks that were set beforehand. In these checks alone, a cell with any polar distortion counts as having a 1/ε of 0, since none of the measured crystals is ferroelectric.", "1/ε of rutile, anatase, SnO₂ and GeO₂ at room temperature, in r²SCAN+rVV10, PBEsol and the LDA: 7 values are off by a mean 27%, 31% and 21%, or with signs −23%, −31% and −19% (mark 20%). That misses.", "1/ε of rutile, titanates and BaZrO₃ under 50 K, in r²SCAN+rVV10, PBEsol and the LDA: 6 values are off by a mean 32%, 49% and 31%, or with signs −27%, −49% and −2.7% (mark 20%). That misses.", "1/ε between undoped oxides or their axes, in r²SCAN+rVV10, PBEsol and the LDA: 20 changes are off by 23%, 24% and 26% of their mean size (mark 50%); the sign is right in 20, 20 and 20 of 20 (mark 80%). That passes. Scored again afterwards, with each polar cell's own permittivity: 20 changes are off by 24%, 26% and 26% of their mean size; the sign is right in 20, 19 and 20 of 20.", "1/ε with doping or alloying, in rutile, perovskites and MgO, where Al in rutile has only a sign, in r²SCAN+rVV10, PBEsol and the LDA: 7 changes are off by 132%, 122% and 136% of their mean size (mark 50%); the sign is right in 8, 5 and 7 of 10 (mark 80%). That misses. Scored again afterwards, with each polar cell's own permittivity: 7 changes are off by 62%, 72% and 63% of their mean size; the sign is right in 8, 6 and 7 of 10.", "SrTiO₃'s permittivity between ±1 MV/cm at room temperature, from a fit that is probably extrapolated, and which of two directions in rutile a field lowers more, in r²SCAN+rVV10, PBEsol and the LDA: 1 value is off by 39%, 54% and 17%, or with signs 39%, 54% and 17% (mark 30%); the sign is right in 1, 1 and 1 of 1 (mark 100%). That misses.", "Undoped oxides' soft modes at room temperature, in r²SCAN+rVV10, PBEsol and the LDA: 11 values are off by a mean 17%, 27% and 15%, or with signs −14%, −27% and −9% (mark 15%). That misses.", "Undoped oxides' lattice constants at room temperature, in r²SCAN+rVV10, PBEsol and the LDA: 12 values are off by a mean 0.2%, 0.3% and 1.2%, or with signs −0.2%, −0.3% and −1.2% (mark 0.5%). That passes.", "Undoped oxides' optical permittivity, which for the first method is PBEsol's on its structure, in r²SCAN+rVV10, PBEsol and the LDA: 7 values are off by a mean 15%, 16% and 15%, or with signs 15%, 16% and 15% (mark 10%). That misses.", "Undoped oxides' gaps, mostly optical ones, in HSE06, the dielectric-dependent hybrid, r²SCAN+rVV10, PBEsol and the LDA: 18 values are off by a mean 8%, 6%, 29%, 42% and 40%, or with signs −2.6%, 3.0%, −29%, −42% and −40% (mark 10%); 11 changes are off by 38%, 20%, 38%, 48% and 43% of their mean size (mark 50%); the sign is right in 10, 11, 10, 9 and 10 of 11 (mark 80%). That passes.", "Undoped rutile TiO₂ is much too soft here. Its permittivity in r²SCAN+rVV10 is about 270 along a and 440 along c, against a measured 90 and 167 at room temperature, and 115 and 251 at 4 K (Samara and Peercy). So it probably turns polar too readily with strain or dopants. In PBEsol even the stress-free crystal distorts, by its vibration at (½, ½, ¼), which the real one doesn't.", "A ferroelectric cell's permittivity is that of one frozen domain. So a dopant or strain that makes it more polar can lower it here, and yet raise it at room temperature, by bringing the Curie point nearer. No such permittivity has a check against measurements.", "A finer k-mesh moved a soft mode's force constant by up to 0.1 eV/Å² in rutile, anatase and SrTiO₃, which is about 3% of a permittivity of 100, and 30% of one of 1,000. Equivalent axes can differ by as much. Four cases were repeated whole on finer meshes, which moved their gaps by under 1%.", "In the first 63 repeats in Quantum ESPRESSO, with other potentials, PBEsol's 1/ε differed by a median 3%. Soft crystals differed more: KTaO₃'s permittivity was about 330 here and 2,500 there, and BaO's 109 and 75.", "A doped cell is one arrangement, and not an average over them. So the arrangement, and the cell's shape, can decide the sign of a change, and of a trend with the share.", "The learned potential slightly favours polar forms. Of the first 135 cells that were searched again from another seed, two ended lower, by 1 and 4 meV per formula unit. "], "doubts": ["Some of these results are doubtful; see the notes after them."], "static_permittivity_along_a_b_c": {"r²SCAN+rVV10": [140, 184, 140], "PBEsol": [100, 118, 130]}, "mean_static_permittivity": {"r²SCAN+rVV10": 155, "PBEsol": 116}, "principal_static_permittivities": {"r²SCAN+rVV10": [96.4, 146, 221], "PBEsol": [53.9, 127, 168]}, "optical_permittivity_along_a_b_c": {"PBEsol on the r²SCAN+rVV10 structure": [6.3, 6.54, 7.62], "PBEsol": [6.18, 6.4, 7.52]}, "along c (the most polarisable axis in PBEsol)": {"static_permittivity's_numerical_range": {"r²SCAN+rVV10": [131, 154], "PBEsol": [124, 138]}, "permittivity_between_fields_of_±1_MV_per_cm": {"r²SCAN+rVV10": 148, "PBEsol": 136}, "polarisation_gained_in_each_field_uC_per_cm2": {"r²SCAN+rVV10": [10.48, 15.48], "PBEsol": [10.15, 13.73]}, "energy_stored_in_each_field_J_per_cm3": {"r²SCAN+rVV10": [4.97, 4.94], "PBEsol": [4.86, 7.29]}}, "soft_mode_along_a_b_c_per_cm": {"r²SCAN+rVV10": [43, 43, 54], "PBEsol": [50, 50, 111]}, "its_share_of_the_ions'_permittivity": {"r²SCAN+rVV10": [0.5, 0.17, 0.18], "PBEsol": [0.36, 0.19, 0.36]}, "the_cell's_lowest_and_highest_optical_vibration_per_cm": {"PBEsol": [50, 793]}, "gap_eV": {"r²SCAN+rVV10": 2.53, "PBEsol": 2.19, "HSE06": 3.72, "dielectric-dependent hybrid": 3.49}, "dielectric-dependent_hybrid's_share_of_exact_exchange": 0.147, "space_group": {"r²SCAN+rVV10": "P1, with a polar distortion", "PBEsol": "P1, with a polar distortion", "LDA": "P-1"}, "a_b_c_A": {"r²SCAN+rVV10": [4.6, 4.736, 2.964], "PBEsol": [4.618, 4.752, 2.953]}, "angles_deg": {"r²SCAN+rVV10": [90.0, 90.2, 88.8], "PBEsol": [90.0, 90.2, 88.4]}, "volume_per_formula_unit_A3": {"r²SCAN+rVV10": 32.28, "PBEsol": 32.39}, "mean_polar_shift_of_Ti_along_a_b_c_A": {"r²SCAN+rVV10": [-0.009, -0.021, 0.007], "PBEsol": [-0.015, -0.034, 0.013]}, "polarisation_of_the_ions'_shifts_by_formal_charges_uC_per_cm2": {"r²SCAN+rVV10": 4.0, "PBEsol": 6.7}, "what_explains_them_in_r²SCAN+rVV10": {"by_element": {"Ti": {"mean_bond_A": 1.945, "shortest_bond_A": 1.812, "coordination": 5.6, "largest_shift_A": 0.28, "mean_PBEsol_born_charge_along_a_b_c_e": [5.47, 5.91, 7.04]}, "Sc": {"mean_bond_A": 2.088, "shortest_bond_A": 2.06, "coordination": 6.0, "largest_shift_A": 0.01, "mean_PBEsol_born_charge_along_a_b_c_e": [4.3, 4.31, 5.18]}, "O": {"largest_shift_A": 0.23, "mean_PBEsol_born_charge_along_a_b_c_e": [-2.72, -2.92, -3.46]}, "Li": {"mean_bond_A": 1.937, "shortest_bond_A": 1.821, "coordination": 5.0, "largest_shift_A": 0.03, "mean_PBEsol_born_charge_along_a_b_c_e": [0.94, 1.09, 0.9]}}, "framework's_bonds": {"ideal": 48, "lost": 0, "new": 0}, "valence_edge": {"over_the_mean_potential_at_the_oxygen_cores_eV": 122.49, "elements'_shares": {"O": 0.97}}, "conduction_edge": {"over_the_mean_potential_at_the_oxygen_cores_eV": 125.02, "elements'_shares": {"Ti": 0.95}}}, "changes": {"from": "rutile TiO₂, stress-free", "1000 over the mean static permittivity": {"r²SCAN+rVV10": 3.4, "PBEsol": 6.5, "methods_agree_on_the_sign": "yes"}, "the permittivity between fields of ±1 MV/cm along the most polarisable axis": {"r²SCAN+rVV10": -156.0, "PBEsol": -279.0, "methods_agree_on_the_sign": "yes"}, "the gap, in eV": {"r²SCAN+rVV10": 0.32, "PBEsol": 0.32, "HSE06": 0.32, "dielectric-dependent hybrid": 0.49, "methods_agree_on_the_sign": "yes"}}, "r²SCAN+rVV10_structure": {"cell_A": [[4.648, 4.785, -0.006], [4.552, -4.687, -0.009], [-4.59, -0.051, -5.92]], "fractional_positions": {"Ti": "0.3813 0.8742 0.7480; 0.1076 0.6232 0.2497; 0.8610 0.3711 0.7407; 0.6428 0.1313 0.2557; 0.0374 0.0156 0.9999; 0.7391 0.7534 0.5002; 0.4625 0.4848 0.0011", "Sc": "0.2525 0.2491 0.5003", "O": "0.3669 0.1794 0.7667; 0.4114 0.5900 0.7795; 0.0594 0.7360 0.5019; 0.4457 0.7649 0.5004; 0.1353 0.3201 0.2345; 0.0895 0.9094 0.2207; 0.1912 0.5087 0.9982; 0.8884 0.0669 0.7430; 0.8564 0.6818 0.7535; 0.5638 0.2336 0.4993; 0.9399 0.2664 0.5015; 0.6141 0.4335 0.2584; 0.3104 0.9909 0.0030; 0.6931 0.0217 0.0024; 0.6443 0.8178 0.2477; 0.8079 0.4780 0.9981", "Li": "0.7480 0.7479 0.9957"}}, "notes_on_the_results": {"doubts": ["The cell has a polar distortion in r²SCAN+rVV10 and PBEsol but not in the LDA, so their static permittivities lie on opposite sides of a polar instability.", "In r²SCAN+rVV10 a field of 1 MV/cm seems to switch the cell to another polarisation or form, which may even lie slightly lower, so the permittivity between the fields includes that jump, and may not be reversible.", "In r²SCAN+rVV10 and PBEsol the cell is polar, so its permittivity may be a frozen ferroelectric's, and far from that at room temperature."]}, "run_times": ["a search with the learned potential PET-MAD, 2 runs (25 atoms): 113 to 138 s each on 16 vCPUs (AMD EPYC).", "PBEsol relaxation in VASP, 7 runs (25 atoms): 132 to 551 s each on 16 vCPUs (AMD EPYC, Intel Xeon).", "PBEsol forces on displaced atoms in VASP, 18 runs (25 atoms): 740 to 1,558 s each on 16 vCPUs (AMD EPYC, Intel Xeon).", "r²SCAN+rVV10 relaxation in VASP, 4 runs (25 atoms): 444 to 1,354 s each on 16 vCPUs (AMD EPYC, Intel Xeon).", "PBEsol permittivity and Born charges by perturbation theory in VASP, 3 runs (25 atoms): 654 to 1,222 s each on 16 vCPUs (AMD EPYC, Intel Xeon).", "r²SCAN+rVV10 forces on displaced atoms in VASP, 13 runs (25 atoms): 498 to 1,050 s each on 16 vCPUs (AMD EPYC, Intel Xeon).", "r²SCAN+rVV10 relaxation under constant forces in VASP, 6 runs (25 atoms): 1,284 to 1,764 s each on 16 vCPUs (AMD EPYC).", "r²SCAN+rVV10 levels on a fine mesh in VASP (25 atoms): 692 s on 16 vCPUs (AMD EPYC).", "PBEsol relaxation under constant forces in VASP, 2 runs (25 atoms): 472 to 522 s each on 16 vCPUs (AMD EPYC).", "PBEsol levels on a fine mesh in VASP, 3 runs (25 atoms): 227 to 385 s each on 16 vCPUs (AMD EPYC).", "LDA relaxation in VASP, 2 runs (25 atoms): 324 to 693 s each on 16 vCPUs (AMD EPYC, Intel Xeon).", "LDA forces on displaced atoms in VASP, 4 runs (25 atoms): 411 to 798 s each on 16 vCPUs (AMD EPYC, Intel Xeon).", "LDA permittivity and Born charges by perturbation theory in VASP (25 atoms): 900 s on 16 vCPUs (Intel Xeon).", "LDA relaxation under constant forces in VASP (25 atoms): 538 s on 16 vCPUs (AMD EPYC).", "LDA levels on a fine mesh in VASP (25 atoms): 347 s on 16 vCPUs (Intel Xeon).", "HSE06 single point in VASP, 2 runs (25 atoms): 585 to 608 s each on 32 vCPUs (AMD EPYC).", "dielectric-dependent hybrid single point in VASP (25 atoms): 717 s on 32 vCPUs (AMD EPYC)."]}